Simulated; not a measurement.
{"formula": "K4VF6", "space_group": "R-3c", "property": "magnetic ground state among collinear orders", "method": {"name": "r²SCAN+U (U = 1 eV on V)", "program": "dft", "known_error": "On oxides and halides with a U in our tests, it told rightly whether a magnet has a net moment or is an antiferromagnet in 158 of 184, missed measured ordered moments by 0.3 μB on average, and gave an order to 10 of 11 that really have none. Its competing phases and elements may have used any of our builds. Put on one zero, their energies agreed within 0.13 meV per atom in nine of ten, but about one magnetic run in fifty ended in another state."}, "notes": ["The moments are spins alone, and a site's is that within a sphere whose radius is about 0.4 of its atom's shortest bond.", "In our tests on five chlorides and bromides, the gap in r²SCAN with a U was up to 1.5 eV too narrow. We have tested no fluoride, whose gap may be several eV too narrow."], "caution": "Some of these results are doubtful; see the notes after them.", "values": {"magnetic_order": "antiferromagnetic", "kind_of_order_is_decided_in_this_method": false, "net_moment_μB_per_formula_unit": 0.0, "site_moments_μB": {"V": [2.27, -2.27]}, "list_of_orders": [{"order": "spins opposed in 1/3 of the V–V pairs at 6.17 Å and 2/3 at 7.16 Å", "energy_meV_per_magnetic_atom": -0.3}, {"order": "the ground state's order (spins opposed in all of the V–V pairs at 6.17 Å and none at 7.16 Å)", "energy_meV_per_magnetic_atom": -0.3}, {"order": "spins opposed in half of the V–V pairs at 6.17 Å and all at 7.16 Å", "energy_meV_per_magnetic_atom": -0.2}, {"order": "spins opposed in half of the V–V pairs at 6.17 Å and 1/3 at 7.16 Å", "energy_meV_per_magnetic_atom": -0.2}, {"order": "parallel spins", "energy_meV_per_magnetic_atom": 0}]}, "structure": {"cell": {"a": 10.059, "c": 12.583}, "sites": [["K", "6a", 0, 0, 0.25], ["K", "18e", 0.3649, 0, 0.25], ["V", "6b", 0, 0, 0], ["F", "36f", 0.0243, 0.1804, 0.4032]], "relaxed_in": "r²SCAN+U (U = 1 eV on V)", "starting_structure": "a calculated one from the Alexandria database"}, "ground_state": {"method": "r²SCAN+U", "program": "dft", "energy_above_hull_meV_per_atom": 6}, "notes_on_the_results": {"notes": ["By their coarse meshes of k-points, the list's energies can be several meV off.", "The lowest orders that were compared lie within 1 meV per magnetic atom of each other, so in this method the crystal would order only below about 10 K, if at all, unless other pairs of spins couple more strongly.", "The magnetic order is undecided, since the lowest states are too close to rank with confidence. One of them has a net moment of 3.0 μB per formula unit, and the values are for another. Spins are opposed in all of the V–V pairs at 6.17 Å and in all at 6.29 Å. The spins form alternating (101) layers, 3.6 Å apart. With its spins parallel, the net moment is 3.00 μB per formula unit, which counts the spin outside the spheres too.", "This is the lowest state found from seven collinear starts. The list's distances and energies, per V, are from rougher runs with fewer k-points, on the structure relaxed from parallel spins. With the full k-points, and relaxed only where that promised a gain, this state lies 0.3 meV per V below parallel spins. Relaxing this order promised next to no gain, so its structure is the one to which the parallel start relaxed. The gap depends on the order: in r²SCAN+U and on the same k-points, another state, with a net moment of 3.0 μB per formula unit, has a gap that is 0.07 eV narrower. The list leaves out further states, from 0.0 up."]}}